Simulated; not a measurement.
{"formula": "BaO", "space_group": "Fm-3m", "property": "the elastic constants, and the bulk, shear and Young's moduli", "method": {"name": "small strains, starting from the crystal as relaxed in BLYP", "program": "our DFT code", "run_in": "BLYP", "as_run": ["Our DFT code strained the relaxed crystal, in BLYP."], "in_general": "The cell is strained slightly along each independent direction, its atoms are relaxed, and the elastic constants are read from the stresses, in the ground state's own method and magnetic order. The moduli are Hill's means for a dense polycrystal at 0 K. They say how a perfect crystal gives at first, and nothing of when it yields or breaks. Our DFT code, VASP or ABINIT gives the forces and stresses, and our own scripts fit the constants to them. Outside our DFT code they also relax the atoms, and they correct VASP's stress for its cutoff."}, "notes": ["Our DFT code strained the relaxed crystal, in BLYP."], "structure": {"cell": {"a": 5.65}, "sites": [["Ba", "4a", 0, 0, 0], ["O", "4b", 0.5, 0.5, 0.5]], "relaxed_in": "BLYP", "starting_structure": "a measured one from the Crystallography Open Database"}, "values": {"bulk_modulus_in_GPa": 64, "shear_modulus_in_GPa": 34, "Young's_modulus_in_GPa": 87}, "notes_on_the_results": {"notes": ["Elastic constants in GPa (atoms relaxed under strains of about 1%): C₁₁ = 104, C₁₂ = 44.2, C₄₄ = 37.3.", "A polycrystal, by Hill's mean: bulk modulus 64.2 GPa, shear modulus 34.2 GPa, Young's modulus 87.2 GPa, Poisson's ratio 0.27."]}, "run_times": {"this_calculation": ["Our DFT code, BLYP relaxation in a fixed cell for the elastic constants, 2 runs (2 atoms, 432 k-points, 1 step): 1 s each on 4 vCPUs (Intel Xeon)."]}}